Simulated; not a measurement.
{"formula": "Au4Sn2GeBi", "space_group": "I4/mmm", "property": "Mössbauer parameters", "of": {"nucleus": "119Sn"}, "method": {"name": "r²SCAN", "program": "dft", "known_error": "In our tests its isomer shifts missed 27 measured ones by 0.12 mm/s on average, and its splittings were typically a quarter off, and too large for tin(II)."}, "notes": ["The parameters are for atoms at rest. Velocities are for the γ ray of 23.87 keV. The splitting has the sign of eQVzz, for the excited level's tabulated quadrupole moment Q of −132 mb (Stone, IAEA, INDC(NDS)-0833, 2021).", "The isomer shift is against CaSnO₃ or SnO₂, from the density at the nucleus by a straight line that is fitted to the measured shifts of 27 sites. How well it ranks similar crystals hasn't been tested.", "Spin–orbit coupling is left out, which can move the gradients at and beside Au, Sn and Bi. In our tests it moved some heavy elements' by next to nothing, and Bi's in Bi₂Se₃ by over half."], "values": {"sites": {"Sn": {"isomer_shift_mm_per_s": 2.42, "quadrupole_splitting_mm_per_s": 0.21, "Vzz_1e21_V_per_m2": -2.57, "asymmetry": 0.0, "Vzz_axis": "along c (towards a neighbouring Au)"}}}, "structure": {"cell": {"a": 5.699, "c": 11.253}, "sites": [["Au", "4c", 0, 0.5, 0], ["Au", "4e", 0, 0, 0.2317], ["Sn", "4d", 0, 0.5, 0.25], ["Ge", "2a", 0, 0, 0], ["Bi", "2b", 0, 0, 0.5]], "relaxed_in": "r²SCAN", "starting_structure": "a calculated one from the Alexandria database"}, "ground_state": {"method": "r²SCAN", "program": "dft", "energy_above_hull_meV_per_atom": 91, "magnetic_order": "none"}, "notes_on_the_results": {"notes": ["By Löwdin's projections, Sn's valence shell holds 1.74 s and 2.58 p electrons, of which the p orbital along the axis of Vzz holds 0.87 electrons, and the two across it 0.85 each on average. These counts move charge from anions to cations, so they compare only between sites with like neighbours, and to about 0.03 electron. In our tests an imbalance of under 0.2 electron followed the gradient poorly. In a few test crystals an s electron was worth about +3.6 mm/s of shift, and a p electron −0.4.", "The remaining notes are on the crystal's structure and ground state.", "The crystal's relaxation began in space group Fmmm with 8 atoms in the primitive cell, and ended within 0.03 Å of the higher symmetry of space group I4/mmm."]}, "run_times": {"this_property": ["r²SCAN single point with electric field gradients, 2 runs (8 atoms): 15 s (1,024 k-points) and 24 s (2,000 k-points) on 16 vCPUs (AMD EPYC).", "r²SCAN single point (8 atoms, 432 k-points): 34 s on 4 vCPUs (AMD EPYC).", "Together these used 13 vCPU-minutes."]}}